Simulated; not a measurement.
{"formula": "Y6AsP3S2", "space_group": "C2/m", "property": "optical response and colour of a metal", "method": {"name": "r²SCAN", "program": "dft", "known_error": "In our tests on 21 metals, its reflectance near 633 nm missed the measured one by 4 percentage points in the median, but by 19 to 28 in copper, TiN and AuAl₂, and in an earlier test by 38 in VN."}, "notes": ["The spectrum is that of independent particles, without local fields or spin–orbit coupling. The free electrons' damping isn't calculated, but taken as 0.1 eV. The transitions between bands are smeared by 0.1 eV, and their lifetimes, which would smooth peaks and dips, are left out.", "A reflectance is a flat surface's at normal incidence, and the colour is that of its mirror reflection in daylight. They and ε are means over polarisations. The film is free-standing and has that mean ε, and the sunlight is AM1.5G. The sphere is far smaller than the wavelength, and a value for a range is a mean over photon energy.", "The lowest plasmon is taken as the first energy at which ε₁ rises through zero with an ε₂ under 2, or under 5 if that zero is sharp. The strongest peak of energy loss can lie far higher."], "structure": {"cell": {"a": 17.447, "b": 3.999, "c": 8.008, "beta": 103.37}, "sites": [["Y", "4i", 0.1645, 0, 0.5883], ["Y", "4i", 0.1683, 0, 0.0783], ["Y", "4i", 0.4986, 0, 0.2537], ["As", "2a", 0, 0, 0], ["P", "2c", 0, 0, 0.5], ["P", "4i", 0.3326, 0, 0.168], ["S", "4i", 0.3318, 0, 0.6637]], "relaxed_in": "r²SCAN", "starting_structure": "a calculated one from the Alexandria database"}, "values": {"unscreened_plasma_energy_of_free_electrons_eV": 4.35, "least_unscreened_plasma_energy_over_polarisations_eV": 4.24, "polarisation_of_plasmon_and_onset": "none, as they are those of the mean ε", "lowest_plasmon_eV": 1.43, "interband_onset_eV": null, "width_of_clear_window_above_plasmon_eV": 0.2, "reflectance_percent": {"450 nm": 30, "550 nm": 24, "633 nm": 21, "650 nm": 20}, "permittivity_at_633_nm": {"ε1": 6.1, "ε2": 3.0}, "interband_ε2": {"0.5 eV": 3.3, "0.75 eV": 0.95, "1 eV": 0.54, "1.25 eV": 0.57, "1.5 eV": 0.72, "2 eV": 3.0, "3 eV": 7.7, "5 eV": 8.1}, "colour_CIELAB": {"L*": 56, "a*": 0, "b*": -9, "C*": 9}, "sunlight_absorbed_by_an_opaque_piece_percent": 59, "daylight_through_a_10_nm_film_percent": 63, "width_of_hyperbolic_range_eV": 0.0, "absorption_of_a_small_sphere_in_water_um2_per_um3": {"400 to 700 nm": 9.1, "700 to 1350 nm": 20}, "mean_interband_ε2_from_800_to_2500_nm": 0.91}, "ground_state": {"method": "r²SCAN", "program": "dft", "energy_above_hull_meV_per_atom": 6, "magnetic_order": "none"}, "notes_on_the_results": {"notes": ["The free electrons' plasma energy is 4.35 eV (4.5 along b, 4.3 at 45° from c and 4.2 at 31° from a). With the transitions between bands, the lowest plasmon lies at 1.43 eV, where the mean ε₁ rises through zero and ε₂, with the free electrons' part, is 1.3.", "Up to 8 eV, the mean ε₂ of the transitions between bands has a local peak of 8.1 at 4.9 eV. It is already over 1 at 0.3 eV, the lowest energy that is looked at, so no onset is given. But it falls under 1 higher up. Counting only energies below 5 eV, it stays there longest from 0.74 eV, and that stretch ends at 1.63 eV. It stays under 1 from the plasmon up to 1.63 eV, which is a clear window of 0.20 eV.", "At 633 nm, depending on the polarisation, the reflectance runs from 20 to 22%, a contrast of 2 points.", "Between 0.5 and 5 eV, a small sphere of it in water absorbs with its most prominent peak at 1.26 eV, where its cross-section for each volume is 82 μm² per μm³ and ε is −3.3 + 1.4i for the polarisation that absorbs most. The sphere's plasmon needs ε₁ near −3.5 and a small ε₂.", "From 6.75 eV to 7.04 eV, ε₁ is negative for one polarisation and positive for another. But to count as hyperbolic it has to be larger in size than ε₂ in both, and no such range is 0.05 eV wide. Within that stretch it comes nearest at 6.87 eV, where ε is −0.58 + 7.9i along b and 0.51 + 7.1i at 24° from c."]}, "run_times": {"this_property": ["r²SCAN single point with independent-particle optics (12 atoms, 240 k-points, 120-point k-mesh for the optics, 162 bands, k·p interpolation between the k-points): 58 s on 16 vCPUs (AMD EPYC)."]}}